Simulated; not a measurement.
{"material": "amorphous Ta₈₂Si₁₈ oxide", "nominal_atomic_percent": {"O": 70.67, "Si": 5.28, "Ta": 24.05}, "how_its_cells_were_made": "The learned potential PET-MAD-S 1.6 cooled 6 melts of about 100 atoms (starting temperature 4100 to 4500 K) at 90 to 98 K/ps, with its pressure corrected to DFT's, to 45% of their starting temperature, and then to 300 K in a few ps. VASP, in r²SCAN+rVV10 without spin, then relaxed each glass's atoms and volume at 0 K. Springs kept the hot anions from pairing. So fast a quench leaves more disorder than a real glass has, and the composition may really crystallise or unmix.", "cell": "Number 1 of 6. One cell's values scatter about the glass's.", "atoms_in_the_cell": {"O": 70, "Si": 5, "Ta": 24}, "structure": {"method": "A learned potential's quench, last relaxed in r²SCAN+rVV10 by our DFT code.", "cubic_cell_side_angstrom": 11.528, "positions_angstrom": {"O": [[7.72, 3.33, 5.98], [5.02, 8.2, 2.48], [8.31, 5.4, 7.92], [2.62, 7.82, 10.83], [7.84, 8.86, 6.62], [2.25, 6.86, 2.96], [7.33, 7.33, 3.13], [4.73, 9.85, 11.25], [2.99, 0.66, 7.72], [2.11, 4.99, 1.12], [5.09, 7.48, 9.91], [9.06, 6.95, 5.31], [4.02, 7.38, 5.19], [4.3, 11.03, 3.0], [9.09, 2.45, 8.4], [6.98, 1.53, 10.32], [11.06, 3.44, 10.5], [2.64, 10.97, 4.93], [2.71, 9.28, 1.73], [4.36, 5.15, 4.35], [11.05, 6.5, 3.39], [5.07, 3.92, 6.32], [0.6, 1.38, 5.76], [9.77, 6.13, 10.06], [5.84, 0.72, 1.38], [6.49, 3.49, 3.74], [1.31, 0.89, 3.09], [0.98, 9.62, 3.51], [9.85, 7.56, 7.78], [0.18, 1.62, 0.71], [0.37, 7.44, 0.77], [7.61, 1.3, 3.31], [3.15, 2.33, 5.47], [5.57, 3.27, 0.4], [2.42, 4.85, 6.12], [8.79, 4.74, 3.56], [4.56, 5.6, 1.87], [6.28, 9.89, 8.55], [6.9, 10.72, 4.87], [10.41, 9.13, 5.82], [5.16, 1.22, 4.69], [2.75, 2.48, 0.51], [7.11, 10.46, 11.02], [9.6, 8.67, 3.08], [7.24, 5.32, 11.0], [4.97, 10.61, 6.47], [10.88, 5.18, 7.94], [0.54, 3.47, 4.38], [3.9, 3.15, 2.76], [7.97, 7.99, 9.82], [2.2, 11.42, 0.78], [1.14, 3.06, 7.84], [6.75, 1.03, 7.13], [9.61, 2.07, 5.24], [3.48, 6.41, 7.98], [9.98, 2.47, 2.73], [8.85, 11.26, 7.0], [9.15, 6.54, 1.39], [5.96, 6.13, 6.93], [2.46, 10.4, 9.72], [6.33, 3.79, 8.96], [4.29, 0.71, 10.06], [4.07, 4.93, 10.72], [11.05, 4.63, 1.4], [6.91, 9.94, 2.37], [1.71, 1.28, 10.05], [8.61, 3.15, 0.28], [6.93, 7.97, 0.58], [1.67, 5.43, 9.7], [10.34, 11.46, 3.86]], "Si": [[9.65, 6.12, 8.44], [9.24, 8.13, 6.39], [1.68, 1.34, 0.16], [6.6, 8.37, 2.14], [2.88, 0.4, 9.31]], "Ta": [[2.43, 10.81, 2.9], [6.22, 11.48, 3.26], [6.38, 8.9, 10.11], [6.98, 10.58, 6.79], [8.36, 2.94, 3.97], [9.14, 6.63, 3.41], [3.79, 0.37, 5.98], [0.44, 4.23, 9.11], [6.79, 4.46, 7.28], [4.8, 3.18, 4.37], [5.85, 0.29, 11.14], [4.15, 5.86, 6.26], [0.71, 6.18, 1.9], [6.95, 3.38, 10.78], [11.37, 1.6, 4.07], [2.91, 9.58, 11.41], [3.47, 6.42, 9.85], [4.04, 6.78, 3.26], [8.37, 6.72, 11.27], [1.55, 3.19, 5.95], [8.57, 1.61, 6.95], [10.73, 9.67, 4.06], [10.42, 3.05, 0.81], [3.72, 4.08, 1.0]]}}, "density": {"method": "The volume that VASP's r²SCAN+rVV10 gave after the learned potential's quench.", "known_error": "It was 4% from the measured density (root mean square) in 45 oxide glasses and dense films.", "g_per_cm3": 6.07}, "thermal_conductivity": {"method": "Calculated by the harmonic theory of Allen and Feldman, in r²SCAN+rVV10 without spin, by our plane-wave PAW DFT code. That relaxed the cell's atoms again at its volume, to 0.003 eV/Å, and found its force constants by perturbation theory, at 500 eV and Γ. They were interpolated to 4×4×4 wavevectors, with the long-ranged forces of the Born charges. A mode's diffusivity sums its couplings to the others by the heat flux, and we gave that sum's delta function a Gaussian's standard deviation of 1.1 meV, which is four spacings of the lower half of the modes. The modes have Bose–Einstein statistics, and the structure is frozen at every temperature. Anharmonicity, the long free paths of sound waves, any electrons' heat and a film's interfaces are left out.", "known_error": "It usually reads low, and it failed its check on films. For about 55 bulk oxide glasses at room temperature, it gave a median 0.8 of the measured value, and 0.65 to 1.1 for eight in ten. About a quarter of those were measured as diffusivities, which we multiplied by our own heat capacities. For 19 oxide and nitride films the median was 0.8 too, but that range was 0.5 to 1.6, and it predicted the changes between one laboratory's films no better than assuming none. In–Zn and In–Ga–Zn oxides read 0.45 to 0.75, and no oxide of Hf or Zr could be checked. Other temperatures are nearly unchecked, and the cold values can be much lower still, as Si₃N₄'s was at 100 K.", "cautions": ["Some of these results are doubtful; see the notes after them."], "at_300_k_w_per_m_k": 0.558, "along_x_y_and_z_at_300_k_w_per_m_k": [0.558, 0.504, 0.612], "by_temperature_w_per_m_k": {"100 K": 0.306, "150 K": 0.402, "200 K": 0.469, "250 K": 0.519, "300 K": 0.558, "400 K": 0.612, "500 K": 0.645, "600 K": 0.667}, "notes_on_the_results": {"cautions": ["In this cell, some interpolated modes away from Γ are imaginary, and are left out."]}}, "dielectric_response": {"method": "Perturbation theory in r²SCAN+rVV10 by our DFT code, on a shifted 2×2×2 mesh, with the ions' part from the harmonic modes at Γ. One soft mode can dominate that part in a cell.", "known_error": "These weren't themselves checked against measurements. In 356 oxide cells both constants were a median 2% above those of a method in VASP, whose static constant erred by about 25% against measured oxides. That one was 1.6 to 1.8 times too high for five of nine films with much La or Zr, and only 0.4 to 0.6 of the four highest measured constants, those of Nb₂O₅, SrTa₂O₆, LaLuO₃ and a bismuth borate.", "electronic_dielectric_constant": 3.53, "static_dielectric_constant": 12.2, "mean_born_charges_e": {"O": -2.25, "Si": 3.98, "Ta": 5.74}}, "run_times": ["r²SCAN+rVV10 relaxation, perturbation theory with a field and Allen–Feldman sums in our DFT code (99 atoms): 608 s on 16 vCPUs (AMD EPYC)."]}